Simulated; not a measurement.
{"formula": "Zr6CoAl2", "space_group": "P-62m", "property": "phonon-limited electrical resistivity", "method": {"name": "An attempt at harmonic phonons and their coupling to the electrons by linear response in r²SCAN, without spin–orbit coupling, and then at the Boltzmann equation, whose result our own script scales to the converged plasma energy", "program": "dft", "known_error": "In our tests it gave 0.35 to 1.6 times the measured resistivities of 37 compounds, and typically 0.85 times."}, "notes": ["The DFT code relaxed the crystal again in r²SCAN, where its volume is the same. Linear response gave its harmonic phonons and their coupling to the electrons, on a mesh that stands for a supercell 16 Å wide. The electrons' smearing of 0.4 eV, with which the phonons were calculated, can hide a weak charge-density wave. For the sums over the Fermi surface, the phonons and their coupling were interpolated onto a much denser mesh.", "The remaining notes are on the crystal's structure and ground state.", "r²SCAN puts the magnetic metals Cr, Fe and Co too low in energy beside many of their compounds, so one that has been made can seem unstable, most of all where that element is among its competing phases."], "caution": "Some of these results are doubtful; see the notes after them.", "values": {"resistivity_300K_microohm_cm": null}, "structure": {"cell": {"a": 7.927, "c": 3.337}, "sites": [["Zr", "3f", 0.4018, 0, 0], ["Zr", "3g", 0.7519, 0, 0.5], ["Co", "1a", 0, 0, 0], ["Al", "2d", "1/3", "2/3", 0.5]], "relaxed_in": "r²SCAN", "starting_structure": "a calculated one from the Materials Project"}, "ground_state": {"method": "r²SCAN", "program": "dft", "energy_above_hull_meV_per_atom": 9, "magnetic_order": "ferromagnetic", "kind_of_order_is_decided_in_this_method": false}, "notes_on_the_results": {"notes": ["No value is given. The ground state has moments, which a run in PBEsol didn't keep, and this calculation is of the crystal without them.", "The run's numbers follow all the same. They may be far off.", "By the Boltzmann equation, phonons give a perfect crystal 119 μΩ cm at 300 K, as the inverse of its mean conductivity. It is 184 in the plane of a and b, and 69.7 along c.", "Carriers, in r²SCAN: a plasma energy of 3.77 eV, 1.31 states per eV per atom at the Fermi level, and a root mean square speed of 0.29 × 10⁶ m/s. The plasma energy is a root mean square over directions. It is 2.45 in the plane of a and b, and 5.53 along c. The density of states is averaged over much less than 0.1 eV, and a mean over that range differs from it.", "Scattering: λ = 1.32, and λ_tr = 1.77 with each collision counted by how much it turns the current. Half of λ_tr comes from phonons under 9.7 meV. The lifetime, by Drude's formula, is 2.89 fs.", "In μΩ cm, the resistivity is 1207 λ_tr over the square of the plasma energy in eV, times 0.98 for how fully 300 K excites the phonons, and times 0.81 for the rest: the current favours the states that scatter least, and the bands change within kT of the Fermi level. With only the temperature and the phonons' excitation changed, as in Ziman's formula, it rises by 0.348% per K at 300 K, and falls to 24.0 μΩ cm at 77 K, where that formula errs high. Half of the resistivity at 77 K comes from phonons under 8.3 meV.", "The mean free path, weighted by the current, is 1.25 nm. That is so short that a real crystal's resistivity would begin to saturate, below this value. A square wire 8 nm wide along c, the best of three directions at right angles, would have 73.3 μΩ cm, if its walls scatter every electron diffusely. Wires in other directions may differ: in our two tests on cubic metals, they gave up to 7% more in NiAl, and about twice as much in ReO₃.", "By Drude's formula, the resistivity is scaled from the plasma energy on the Fermi surface's mesh to the converged one. The mean free path isn't scaled, and its change with the mesh isn't given. With an eighth of the points on the mesh for the Fermi surface, the resistivity comes out within 1%, and the wire's differs by 1%. The full mesh's density of states is within 3% of the converged one. There were 2 runs, in which the phonons' mesh, the k-points and the Fermi surface's mesh stood for supercells of the following widths. At 13, 27 and 80 Å, the softest phonons depended much on their interpolation, and λ was 1.30. The run at 16, 32 and 95 Å gave this result.", "Its λ is over 1.3, and one so large is often overstated. In our test, three compounds with one got about two to four times the λ that measurements give. The resistivity rises with λ. The Fermi level lies on a narrow peak, where the density of states is 26% above its mean over about 0.2 eV either way. The smeared phonons don't feel that peak, and scattering would wash it out, so λ may be too high. Spin fluctuations are left out, and if they are strong here they would add to the resistivity.", "The remaining notes are on the crystal's structure and ground state.", "The magnetic order is undecided, since the lowest states are too close to rank with confidence. DFT often gives a metal weak moments that the real one lacks, so this one's may not be real."]}, "run_times": {"this_property": ["r²SCAN single point, 2 runs (9 atoms): 7 s (63 k-points) and 31 s (735 k-points) on 4 vCPUs (Intel Xeon).", "r²SCAN relaxation (9 atoms, 275 k-points, 2 steps): 8 s on 4 vCPUs (AMD EPYC 9R45).", "r²SCAN DFPT electron–phonon coupling with its ground state, Boltzmann resistivity and Eliashberg equations, 2 runs (9 atoms): 9.6 min (128 k-points, 16-point q-mesh, 3,456-point fine k- and q-mesh) and 11 min (160 k-points, 20-point q-mesh, 4,320-point fine k- and q-mesh) on 60 vCPUs (Intel Xeon).", "Together these used 21 vCPU-hours."]}}